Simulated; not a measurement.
{"formula": "Tb2CrN4", "space_group": "P2_1/m", "property": "relaxed structure and formation energy", "method": {"name": "r²SCAN", "program": "our DFT code", "known_error": "On compounds of trivalent lanthanides with 4f in the core in our tests, it missed measured volumes by 1.5% and five formation enthalpies by 0.1 eV per atom on average. Its competing phases and elements may have used any of our builds. Put on one zero, their energies agreed within 0.13 meV per atom in nine of ten, but about one magnetic run in fifty ended in another state."}, "notes": ["A learned potential took the relaxation's first steps, and DFT finished it. No distortion of lower symmetry was looked for, except any that an order of spins or orbitals brings, so the crystal may be unstable against one.", "The hull is built from a list of measured and predicted phases of these elements, in the same method. Most of those were relaxed by a learned potential and then loosely by DFT, which in a few left the potential's cell as it was.", "A label such as Tb1 counts that element's sites, in the structure's order.", "Our list of phases has no other structure of this formula, so none was compared.", "Tb is calculated as trivalent, with its 4f electrons held in the core, so their moment and levels are left out. Its PAW file is pslibrary's, regenerated with an added f projector that was set by agreement with VASP.", "Holding 4f in the core leaves false steps in formation energy from one lanthanide to the next. The energy above the hull mostly cancels these steps. A frozen 4f shell overstates the lanthanides' contraction. In our r²SCAN tests against measured cells, insulators' volumes were typically 2% too large with Pr or Nd and 1 to 2% too small with Dy to Tm, against 0.5% too large with Y, La or Lu.", "The gap in r²SCAN is typically 20 to 30% too narrow, by our tests."], "structure": {"cell": {"a": 5.49, "b": 5.407, "c": 6.649, "beta": 108.25}, "sites": [["Tb", "2e", 0.2021, 0.25, 0.0374], ["Tb", "2e", 0.2748, 0.25, 0.5644], ["Cr", "2e", 0.7588, 0.25, 0.2001], ["N", "2e", 0.5555, 0.25, 0.3526], ["N", "2e", 0.5899, 0.25, 0.9376], ["N", "4f", 0.0305, 0.5049, 0.7412]], "relaxed_in": "r²SCAN", "before_relaxation": {"source": "a calculated one from the Alexandria database", "space_group": "P2_1/m", "cell": {"a": 5.529, "b": 5.456, "c": 6.675, "beta": 108.15}, "sites": [["Tb", "2e", 0.2009, 0.25, 0.0366], ["Tb", "2e", 0.2715, 0.25, 0.5636], ["Cr", "2e", 0.7561, 0.25, 0.1992], ["N", "2e", 0.5525, 0.25, 0.3527], ["N", "2e", 0.5859, 0.25, 0.9356], ["N", "4f", 0.031, 0.5043, 0.7417]]}}, "values": {"formation_energy_eV_per_atom": -1.31, "energy_above_hull_meV_per_atom": 47, "band_gap_eV": 1.45, "gap_is_direct": false, "least_direct_gap_eV": 1.56, "density_g_per_cm3": 7.55, "volume_Å3_per_atom": 13.39, "magnetic_order_without_4f_moments": "none", "dimensions_of_bonding": 3, "is_polar": false, "nearest_neighbours_Å": {"Cr–N": 1.7, "Tb–N": 2.35}, "neighbours": {"Tb1": "9 N (6 at 2.35 to 2.60 and 3 at 2.92 to 3.22 Å), 4 Cr (1 at 2.90, 1 at 2.96 and 2 at 3.17 Å) and 4 Tb (1 at 3.29, 1 at 3.40 and 2 at 3.43 Å)", "Tb2": "8 N at 2.39 to 2.86 Å, 3 Cr (1 at 3.10 and 2 at 3.16 Å) and 2 Tb at 3.29 and 3.40 Å", "Cr": "4 N (1 at 1.70, 2 at 1.72 and 1 at 1.73 Å) and 7 Tb at 2.90 to 3.17 Å [CrN₄ tetrahedron, angles 101 to 112°]", "N1": "1 Cr at 1.73 Å and 4 Tb (1 at 2.37, 1 at 2.39 and 2 at 2.86 Å)", "N2": "1 Cr at 1.70 Å and 4 Tb (1 at 2.42, 1 at 2.54 and 2 at 2.92 Å)", "N3": "1 Cr at 1.72 Å and 4 Tb at 2.35 to 2.60 Å"}, "lowest_mixture_of_other_formulas": [{"formula": "TbN", "space_group": "Fm-3m", "share_of_atoms": 0.571, "formation_energy_eV_per_atom": -1.939, "structure_is_from": "the Materials Project"}, {"formula": "CrN", "space_group": "Fm-3m", "share_of_atoms": 0.286, "formation_energy_eV_per_atom": -0.862, "structure_is_from": "the Materials Project"}, {"formula": "N2", "space_group": "Pa-3", "share_of_atoms": 0.143, "formation_energy_eV_per_atom": -0.016, "structure_is_from": "the Materials Project"}], "energy_above_that_mixture_meV_per_atom": 47}, "notes_on_the_results": {"notes": ["Through its 9 N, Tb1 shares faces with 4 Tb and 1 Cr, edges with 4 Tb and 3 Cr, and corners with 9 Tb. Through its 8 N, Tb2 shares faces with 2 Tb, edges with 6 Tb and 3 Cr, and corners with 7 Tb and 2 Cr. Through its 4 N, Cr shares a face with 1 Tb, edges with 6 Tb, and corners with 2 Tb.", "The formation energy is relative to hcp Tb (taken without spin, though weak 5d moments would lower that metal by about 20 meV per atom in r²SCAN with 4f frozen), antiferromagnetic bcc Cr and N₂ molecules.", "The relaxed crystal is itself among the listed phases, one from Alexandria.", "No moments survive from a start with parallel spins.", "The band gap is indirect, from a point near k = (0.46, 0, 0.14) to Γ. The least direct gap lies at a point near k = (0.15, 0, −0.01). Here k is in the reciprocal axes of the conventional cell."]}, "run_times": {"relaxation_and_ground_state": ["The learned potential PET-OMat, first guess at the structure, which DFT may not use (14 atoms): 8 s on 4 vCPUs (AMD EPYC).", "Our DFT code, r²SCAN single point, 2 runs (14 atoms): 18 s (60 k-points, spin-polarised) and 23 s (210 k-points) on 4 vCPUs (Intel Xeon).", "Our DFT code, r²SCAN relaxation (14 atoms, 60 k-points, 6 steps): 6 s on 16 vCPUs (AMD EPYC).", "Our DFT code, r²SCAN single point with band energies (14 atoms, 60 k-points, bands at 127 k-points): 8 s on 16 vCPUs (Intel Xeon).", "Our DFT code, r²SCAN single point with band energies (14 atoms, 60 k-points, bands at 33 k-points): 13 s on 4 vCPUs (Intel Xeon).", "Together these used 7.9 vCPU-minutes."]}}